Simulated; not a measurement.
{"formula": "KZn2(BO3)Br2", "space_group": "R32", "property": "elastic stiffness", "method": {"name": "r²SCAN, from the stresses under strains of about 1% with the atoms relaxed, at 0 K", "program": "dft", "known_error": "In our tests of r²SCAN on semiconductors and insulators without moments, the bulk modulus was typically 6% from the measured one (167 crystals), and the shear modulus 4%, mostly too high (57)."}, "notes": ["The constants are the independent ones, in Voigt's notation, with x along a and y in the plane of a and b.", "The first three moduli are a polycrystal's, as Hill's means of Reuss's and Voigt's bounds, and they give the sound speeds and the Debye temperature. The hydrostatic bulk modulus is a single crystal's, in the limit of zero pressure. The minimum conductivity is Cahill's estimate of what vibrations alone would carry in the same solid fully disordered, at high temperature, and isn't the crystal's.", "An elastically stable crystal can still have unstable vibrations.", "The remaining notes are on the crystal's structure and ground state.", "The gap in r²SCAN is typically 20 to 30% too narrow, by our tests."], "caution": "Some of these results are doubtful; see the notes after them.", "values": {"bulk_modulus_GPa": 34.8, "shear_modulus_GPa": 13.5, "young_modulus_GPa": 35.9, "poisson_ratio": 0.33, "elastically_stable": true, "elastic_constants_GPa": {"C11": 89.7, "C12": 36.1, "C13": 20.2, "C33": 31.6, "C44": 6.3, "C14": 3.1}, "density_g_per_cm3": 3.19, "hydrostatic_bulk_modulus_GPa": 29.2, "bulk_modulus_bounds_GPa": [29.2, 40.4], "shear_modulus_bounds_GPa": [10.2, 16.8], "universal_anisotropy_index": 3.6, "bulk_over_shear_modulus": 2.57, "young_moduli_along_x_y_z_GPa": [67.1, 67.1, 25.1], "linear_compressibilities_along_x_y_z_per_TPa": [3.61, 3.61, 27.0], "longitudinal_sound_speed_km_per_s": 4.07, "transverse_sound_speed_km_per_s": 2.06, "mean_sound_speed_km_per_s": 2.31, "debye_temperature_K": 244, "minimum_lattice_thermal_conductivity_W_per_m_K": 0.57}, "structure": {"cell": {"a": 4.967, "c": 28.367}, "sites": [["K", "3a", 0, 0, 0], ["Zn", "6c", 0, 0, 0.1917], ["B", "3b", 0, 0, 0.5], ["O", "9e", 0.7234, 0, 0.5], ["Br", "6c", 0, 0, 0.2763]], "relaxed_in": "r²SCAN", "starting_structure": "a calculated one from the Open Quantum Materials Database"}, "ground_state": {"method": "r²SCAN", "program": "dft", "energy_above_hull_meV_per_atom": 0, "magnetic_order": "none"}, "notes_on_the_results": {"notes": ["The crystal is so anisotropic that its polycrystal's moduli are only a rough guide."]}, "run_times": {"this_property": ["r²SCAN relaxation in a fixed cell for the elastic constants, 5 runs (9 atoms, 100 k-points): from 12 s (2 steps) to 55 s (5 steps) on 4 vCPUs (Intel Xeon), summing to 3.4 min."]}}